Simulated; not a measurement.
{"what": "The passage of one K atom through monolayer 1H-MoTe₂ with no defect.", "series": ["Metals through monolayer 1H-MoTe₂ with no defect (the metal changes)", "K through openings in monolayer 1H-MoTe₂ (the opening changes)", "K through sheets with no defect (the sheet changes)"], "method": "Plane-wave PAW DFT in our DFT code, with a smooth cutoff about 450 eV, Gaussian smearing of 0.01 eV, a dipole correction and a search for lower electronic states at each minimum and top. Structures, and every value that names no other method, are from r²SCAN+rVV10 on Γ alone, at its own lattice constant. The values of HSE06+rVV10, rev-vdW-DF2, RPBE are single points at those structures, and not their own minima or saddles. HSE06's rVV10 has our DFT code's own fitted damping. RPBE has no dispersion. Each value under energies includes the change that r²SCAN+rVV10 gave on a Γ-centred 3×3 k-mesh. The periodic cell is neutral, with one guest, and the sheet free-standing, with no substrate, metal film or field. Energies are static, with no zero-point or thermal terms, and with collinear spin and no spin–orbit coupling.", "search": "The learned potential PET-MAD-S 1.6 proposed the structures: it dropped the atom on up to ten spots of each face (or of one, where they're alike) and put it at 16 random places in the sheet, all within 2.6 Å of the cell's middle, and relaxed 8 ways through, of which 1 had its minima relaxed in DFT. The minima and tops given here were then relaxed in r²SCAN+rVV10, with every atom free and the cell fixed, the tops by a climbing elastic band. The atom was also dropped on any of the usual sites that those lacked in r²SCAN+rVV10 itself. The path is the lowest over all those hops, which may be joined through copies by symmetry. Hops that looked far lower than the highest weren't climbed. No path was tried on which the atom stays behind in place of one of the sheet's, so a lower route may exist. The landings and the path were chosen on the coarser k-mesh. In choosing the deepest minimum, one more within 0.15 eV of the lowest was also compared on the finer one.", "lab_check": "The barriers are unchecked, as we found no measured one for a metal's passage through a known opening. Against related measurements, mostly on supported sheets or bulk crystals, r²SCAN+rVV10 missed two of our marks. Taking a top under the free atom's energy plus 0.3 eV as passable, it gave 4 of 5 reported outcomes (3 of them inferred with DFT's help), but not the only one that was blocked, Au at bilayer silica. For K on graphene it gave a binding 46% (0.46 eV) stronger, and a height just over 7% lower, than those on graphite, against marks of 25% and 7%. It met our marks on 6 bond lengths in graphene's holes (1.2% off on average; 4 are EXAFS fits of N-doped carbon powders) and on adatoms' sites and magnetism (5 of 6 right, but not Co's site).", "known_errors": "The search can miss a lower path or minimum. A second one, with other random starts and twice the effort, moved 5 of 58 random cases' barriers by over 0.1 eV: one down by 0.4 eV (53%), and four up by 8 to 14%. Another learned potential led DFT to a barrier over 0.1 eV lower in 2 of 27 (by 4 to 5%), and to such a deeper minimum in 1 of 28 (by 7% of its binding). Cells about twice as large moved 10 barriers by 0.05 eV on average (1.5% of their mean, but 45% of the smallest), and their binding energies by up to 7%, though the cases that depend most on the k-mesh weren't among them. In 4 cases VASP, on the same structures, differed by up to 0.02 eV in the barrier (at most 8%) and up to 0.13 eV in the binding energy (29% of that one).", "definitions": "A minimum counts if the guest has pulled none of the sheet's atoms from its place, or else only where no other was found. A landing is the lowest such one that an atom dropped from that side relaxed into, which can lie within the sheet, or at which the proposed paths stopped at over 2.3 Å from the middle on that side, if the way from there has the same top. A barrier is the path's top over that landing, so it leaves out the energy to get away again afterwards. The binding energy is the free atom's and the empty sheet's, less that of the deepest minimum that counts, which needn't lie on the path. A height is over the sheet's middle plane, as that lies about the atom. The solid metal is bcc K.", "empty_sheet": {"cell": "Mo21Te42", "unstrained_lattice_constant_A": 3.54, "faces_are_alike": true, "widest_straight_channel_radius_to_the_nuclei_A": 2.04, "cell_moment_muB": {"r²SCAN+rVV10": 0.0, "HSE06+rVV10": 0.0, "rev-vdW-DF2": 0.0, "RPBE": 0.0}, "highest_filled_and_lowest_empty_level_from_the_upper_vacuum_eV": {"r²SCAN+rVV10": [-5.07, -3.9], "HSE06+rVV10": [-5.31, -3.77]}}, "free_atom_moment_muB": {"r²SCAN+rVV10": 1.0, "HSE06+rVV10": 1.0, "rev-vdW-DF2": 1.0, "RPBE": 1.0}, "energies": {"barrier_from_above_eV": {"r²SCAN+rVV10": 5.5, "HSE06+rVV10": 5.15, "rev-vdW-DF2": 5.37, "RPBE": 5.59}, "binding_energy_eV": {"r²SCAN+rVV10": 1.51, "HSE06+rVV10": 1.56, "rev-vdW-DF2": 1.2, "RPBE": 0.82}, "top_over_the_free_atom_eV": {"r²SCAN+rVV10": 3.99, "HSE06+rVV10": 3.58, "rev-vdW-DF2": 4.17, "RPBE": 4.77}, "deepest_minimum_over_the_solid_metal_eV": {"r²SCAN+rVV10": -0.59}, "top_over_the_solid_metal_eV": {"r²SCAN+rVV10": 4.91}}, "agreement": {"barrier_from_above": "The 4 functionals span 0.44 eV (8% of r²SCAN+rVV10's value), and agree on the sign.", "binding_energy": "The 4 functionals span 0.74 eV (49% of r²SCAN+rVV10's value), and agree on the sign.", "top_over_the_free_atom": "The 4 functionals span 1.19 eV (30% of r²SCAN+rVV10's value), and agree on the sign."}, "rates": {"about": "log₁₀ of the passages a second of an atom at the upper landing, by Arrhenius's law with an assumed, and not calculated, attempt frequency of 10¹³ per second. It leaves out getting away on the far side, and the atom's leaving by easier ways.", "at_100_C": {"r²SCAN+rVV10": -61.3, "HSE06+rVV10": -56.6, "rev-vdW-DF2": -59.5, "RPBE": -62.5, "spread_in_decades": 5.9}, "at_400_C": {"r²SCAN+rVV10": -28.2, "HSE06+rVV10": -25.6, "rev-vdW-DF2": -27.2, "RPBE": -28.9, "spread_in_decades": 3.3}}, "landing_from_above": {"height_A": 4.5, "nearest_neighbours_A": {"Te": [3.42, 3.42, 3.42]}, "guest_hirshfeld_moment_muB": 0.0, "guest_bader_charge_e": 0.88, "largest_move_of_a_sheet_atom_A": 0.04, "cell_moment_muB": {"r²SCAN+rVV10": 1.0, "HSE06+rVV10": 1.0, "rev-vdW-DF2": 1.0, "RPBE": 1.0}, "about_the_moments": "On the finer k-mesh r²SCAN+rVV10 gives the cell 0.78 μB, so these moments, and the splitting of any levels, come partly from the coarser one.", "highest_filled_and_lowest_empty_level_from_the_upper_vacuum_eV": {"r²SCAN+rVV10": [-2.99, -2.85], "HSE06+rVV10": [-3.19, -2.78]}}, "top_of_the_path": {"height_A": 1.3, "nearest_neighbours_A": {"Te": [2.77, 2.98, 2.98, 3.16], "Mo": [2.91, 3.49, 3.5]}, "guest_hirshfeld_moment_muB": 0.0, "guest_bader_charge_e": 0.65, "sheet_bonds_opened": ["Mo–Te from 2.72 to 5.66 Å", "Mo–Te from 2.72 to 4.15 Å"], "sheet_bonds_made": ["Mo–Mo from 3.54 to 2.61 Å", "Mo–Mo from 3.54 to 2.61 Å", "Mo–Te from 4.46 to 2.79 Å", "Mo–Te from 4.46 to 2.87 Å"], "largest_move_of_a_sheet_atom_A": 1.79, "cell_moment_muB": {"r²SCAN+rVV10": 1.0, "HSE06+rVV10": 1.0, "rev-vdW-DF2": 1.0, "RPBE": 1.0}, "highest_filled_and_lowest_empty_level_from_the_upper_vacuum_eV": {"r²SCAN+rVV10": [-4.66, -4.26], "HSE06+rVV10": [-4.92, -4.25]}, "energy_of_bending_the_sheet_alone_eV": 5.18}, "path": {"about": "From above to below, in r²SCAN+rVV10, without the finer mesh. Energies count from the landing from above, and the images' include the smearing's entropy.", "steps": [{"minimum_eV": 0.0, "height_A": 4.5, "nearest_neighbours_A": {"Te": [3.42, 3.42, 3.42]}}, {"hop": "not climbed, as it looked far lower than the highest"}, {"minimum_eV": 0.04, "height_A": 4.53, "nearest_neighbours_A": {"Te": [3.44, 3.45, 3.45]}}, {"hop": "climbed", "top_eV": 5.52, "images_height_A": [4.53, 4.55, 4.5, 4.44, 3.68, 2.61, 1.3, 0.62, 0.0], "images_eV": [0.04, 0.06, 0.59, 1.84, 2.67, 4.49, 5.52, 5.28, 5.07], "images_cell_moment_muB": [1.0, 1.0, 1.0, 1.0, 1.0, 1.0, 1.0, 1.0, 1.0]}, {"minimum_eV": 5.07, "height_A": 0.0, "nearest_neighbours_A": {"Mo": [2.49, 3.22, 3.27, 3.71], "Te": [2.9, 2.9, 3.21, 3.21, 3.26, 3.26]}}, {"hop": "a copy of another by symmetry", "top_eV": 5.52, "images_height_A": [-0.0, -0.62, -1.3, -2.61, -3.68, -4.44, -4.5, -4.55, -4.53], "images_eV": [5.07, 5.28, 5.52, 4.49, 2.67, 1.84, 0.59, 0.06, 0.04], "images_cell_moment_muB": [1.0, 1.0, 1.0, 1.0, 1.0, 1.0, 1.0, 1.0, 1.0]}, {"minimum_eV": 0.04, "height_A": -4.53, "nearest_neighbours_A": {"Te": [3.44, 3.45, 3.45]}}, {"hop": "not climbed, as it looked far lower than the highest"}, {"minimum_eV": 0.0, "height_A": -4.5, "nearest_neighbours_A": {"Te": [3.42, 3.42, 3.42]}}]}, "structures": {"about": "Cartesian positions in Å, from r²SCAN+rVV10, of the guest and of 24 of the sheet's atoms about its way.", "cell": [[15.928, 3.065, 0.0], [-10.619, 12.261, 0.0], [0.0, 0.0, 18.0]], "empty": ["Mo 0.00 2.04 0.00", "Te 1.77 1.02 1.80", "Te 1.77 1.02 -1.80", "Te 0.00 4.09 1.80", "Te 0.00 4.09 -1.80", "Mo 5.31 -1.02 0.00", "Mo 3.54 2.04 0.00", "Te -1.77 -5.11 1.80", "Te -1.77 -5.11 -1.80", "Te -3.54 -2.04 1.80", "Te -3.54 -2.04 -1.80", "Mo 0.00 -4.09 0.00", "Te 1.77 -5.11 1.80", "Te 1.77 -5.11 -1.80", "Mo -1.77 -1.02 0.00", "Te 0.00 -2.04 1.80", "Te 0.00 -2.04 -1.80", "Mo -3.54 2.04 0.00", "Te -1.77 1.02 1.80", "Te -1.77 1.02 -1.80", "Mo 3.54 -4.09 0.00", "Mo 1.77 -1.02 0.00", "Te 3.54 -2.04 1.80", "Te 3.54 -2.04 -1.80"], "landing_from_above": ["K 1.77 -1.02 4.50", "Mo -0.02 2.05 0.00", "Te 1.77 1.05 1.77", "Te 1.77 1.03 -1.78", "Te -0.01 4.10 1.79", "Te 0.00 4.09 -1.79", "Mo 5.32 -1.01 0.00", "Mo 3.55 2.05 0.00", "Te -1.78 -5.12 1.79", "Te -1.77 -5.11 -1.79", "Te -3.55 -2.05 1.79", "Te -3.54 -2.04 -1.79", "Mo 0.00 -4.10 0.00", "Te 1.77 -5.12 1.80", "Te 1.77 -5.12 -1.79", "Mo -1.78 -1.01 0.00", "Te -0.02 -2.06 1.77", "Te 0.00 -2.05 -1.78", "Mo -3.55 2.05 0.00", "Te -1.78 1.03 1.80", "Te -1.78 1.03 -1.79", "Mo 3.54 -4.10 0.00", "Mo 1.77 -1.02 0.01", "Te 3.56 -2.06 1.77", "Te 3.54 -2.04 -1.78"], "top_of_the_path": ["K 1.13 -1.36 1.54", "Mo -0.03 2.21 0.06", "Te 1.92 1.49 1.87", "Te 1.75 1.12 -1.72", "Te 0.00 4.21 1.83", "Te -0.02 4.07 -1.87", "Mo 5.67 -1.23 -0.05", "Mo 3.55 2.48 -0.07", "Te -2.03 -5.40 1.87", "Te -1.82 -5.14 -1.80", "Te -3.95 -2.13 1.86", "Te -3.63 -2.08 -1.80", "Mo -0.26 -4.27 0.21", "Te 1.77 -5.06 1.86", "Te 1.69 -4.97 -1.65", "Mo -2.09 -1.18 0.20", "Te -1.09 -2.66 2.57", "Te -0.08 -2.08 -1.28", "Mo -3.53 2.00 0.02", "Te -1.75 0.97 1.85", "Te -1.74 0.87 -1.64", "Mo 3.70 -4.19 0.07", "Mo 3.31 -0.11 0.08", "Te 3.99 -2.14 1.88", "Te 3.61 -2.11 -1.71"]}, "run_times": ["relaxation with r²SCAN+rVV10 in our DFT code (3 atoms): 9 s on 8 vCPUs (AMD EPYC).", "starting structures, relaxed by the learned potential PET-MAD-S 1.6 (63 atoms): 33 s on 4 vCPUs (AMD EPYC).", "r²SCAN+rVV10 relaxations in our DFT code, with searches for lower electronic states, 9 runs (63 to 64 atoms): 117 to 1,284 s each on 16 vCPUs (AMD EPYC, Intel Xeon).", "a search for resting places and paths, by the learned potential PET-MAD-S 1.6 (64 atoms): 1,450 s on 8 vCPUs (AMD EPYC).", "r²SCAN+rVV10 climbing elastic band in our DFT code, with a search for lower electronic states at its top, 2 runs (64 atoms): 1,349 to 2,864 s each on 16 vCPUs (AMD EPYC, Intel Xeon).", "single points in our DFT code, with searches for lower electronic states, by r²SCAN+rVV10, rev-vdW-DF2, RPBE, 5 runs (1 to 64 atoms): 61 to 2,522 s each on 16 vCPUs (AMD EPYC, AMD EPYC 9755, Intel Xeon).", "HSE06+rVV10 single point in our DFT code, started from r²SCAN+rVV10's, with searches for lower electronic states, 4 runs (1 to 64 atoms): 13 to 81 s each on one H200.", "single points in our DFT code, with searches for lower electronic states, by r²SCAN+rVV10 (63 atoms): 370 s on 16 vCPUs (AMD EPYC).", "r²SCAN+rVV10 relaxation of the solid metal in our DFT code (1 atoms): 17 s on 8 vCPUs (AMD EPYC)."]}